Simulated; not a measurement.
{"formula": "AgScSe2", "space_group": "P-3m1", "property": "doping limits", "method": {"name": "r²SCAN supercells of the charged native defects, at one k-point, corrected for their size, and set against HSE06's band edges", "program": "VASP 6.6.1, with our DFT code for the band edges and the permittivity, and pydefect 0.10.1 for the correction", "known_error": "Where two crystals' limits differed by 0.75 eV or more, the one with the lower value had reached the higher measured carrier density in 26 of 26 p-type pairs, mostly against three oxides, and 36 of 47 n-type ones, and in wide gaps the limits can be too hopeful by 0.7 eV or more."}, "notes": ["The limits are from vacancies of Ag, Sc and Se; interstitial Ag, Sc and Se; the antisites Se on Ag, Se on Sc, Ag on Se, Sc on Se, Sc on Ag and Ag on Sc. Net charges are in brackets, with any spin. With its electrons paired, each is taken at its usual charges, or, if it has none, at growing charges of both signs, up to one that is too great for it, and beyond 4 only as far as its ions' full charges lead. Unpaired electrons are tried where one of those states has a level for them. A listed state needn't be the defect's stable one anywhere in the gap, and at a high charge may include carriers that the host traps beside it. The supercell has 48 atoms, and its images lie 10.2 Å apart. There, at one mean-value k-point, away from Γ, VASP relaxed 63 defect structures with PBEsol, and then, with r²SCAN, each defect's best at each charge that it held. A relaxation stops, often at its first step in the second functional, once it is predicted to gain under 4 meV more in the first or 8 meV in the second, and that gain is counted. One that runs out of steps may have up to 50 meV left. The size correction (after Kumagai and Oba) uses a static permittivity of 16 to 27 by axis.", "A limit is the Fermi level at which the first of these native defects costs nothing, and says nothing of whether a dopant dissolves or is shallow.", "The remaining notes are on the crystal's structure and ground state.", "r²SCAN puts Cu's and Ag's filled d levels too high, so such a compound's gap is typically 0.6 to 1.1 eV too narrow, and can close."], "values": {"host_band_gap_eV": 1.52, "p_type_limit_above_valence_band_eV": -0.12, "n_type_limit_below_conduction_band_eV": 0.96, "growth_for_these_limits": "the best for each doping"}, "structure": {"cell": {"a": 3.896, "c": 6.627}, "sites": [["Ag", "1a", 0, 0, 0], ["Sc", "1b", 0, 0, 0.5], ["Se", "2d", "1/3", "2/3", 0.2683]], "relaxed_in": "r²SCAN", "starting_structure": "a calculated one from the Materials Project"}, "ground_state": {"method": "r²SCAN", "program": "our DFT code", "energy_above_hull_meV_per_atom": 0, "magnetic_order": "none"}, "notes_on_the_results": {"notes": ["Aligned by the mean electrostatic potential, HSE06's valence-band top lies 0.27 eV below r²SCAN's, and its conduction-band bottom 0.26 eV above r²SCAN's, whose gap is 0.98 eV with the supercell's settings. The chemical potentials are bounded by the crystal's competing phases, calculated in our DFT code with r²SCAN at 0 K. Any lower form of its own formula is ignored.", "p-type limit: −0.12 eV, counted from the valence-band top into the gap, and so inside the band. Only with the Fermi level there would Sc on Ag (2+) cost nothing. By HSE06's edges that is too near the edge to tell whether p-type doping is hindered. This is in the growth that favours p-type doping most, with chemical potentials, counted from the elements at 0 K, of −0.18 eV for Ag, −4.86 eV for Sc and −0.04 eV for Se, in equilibrium with solid Ag₂Se from the Materials Project and solid AgSe₂ (structure by analogy). The limit depends on how stable solid AgSe₂ really is, for which only a predicted structure was used.", "In that growth, with the Fermi level at the valence-band top, the formation energies, in the order in which the donors would pin it, are 0.25 eV for Sc on Ag (2+), 0.48 eV for interstitial Ag (+), 1.73 eV for interstitial Sc (3+), 2.33 eV for Se on Ag (3+), 1.70 eV for the Se vacancy (2+), 1.03 eV for Se on Sc (+), 2.11 eV for Se on Ag (2+, spin 1/2), 3.21 eV for Ag on Se (3+), 5.39 eV for Sc on Se (5+), 1.34 eV for Sc on Ag (+, spin 1/2), 5.39 eV for Sc on Se (4+, spin 1/2), 2.75 eV for Ag on Se (2+, spin 1/2), 6.00 eV for Sc on Se (3+), 2.17 eV for Se on Ag (+), 2.38 eV for Ag on Se (+), 6.76 eV for Sc on Se (2+, spin 1/2) and 7.73 eV for Sc on Se (+, spin 1). Where a defect costs more at a greater charge, by these energies it never takes that charge with the Fermi level in the gap. Sc on Ag (2+) has 6 Se at 2.76 Å and 2 Sc at 3.47 Å, where Ag had 6 Se at 2.87 Å and 2 Sc at 3.31 Å.", "n-type limit: 0.96 eV, counted from the conduction-band bottom into the gap. With the Fermi level there, the Ag vacancy (−) costs nothing. This is in the growth that favours n-type doping most, with chemical potentials, counted from the elements at 0 K, of 0.00 eV for Ag, −4.33 eV for Sc and −0.40 eV for Se, in equilibrium with elemental Ag and solid Sc₂Se₃ from the Materials Project.", "In that growth, with the Fermi level at the conduction-band bottom, the formation energies, in the order in which the acceptors would pin it, are −0.96 eV for the Ag vacancy (−), −1.08 eV for Ag on Sc (2−), −1.58 eV for the Sc vacancy (3−), 0.00 eV for Se on Sc (3−), 1.02 eV for Se on Sc (5−), 0.26 eV for Ag on Sc (−, spin 1/2), 1.16 eV for Se on Sc (2−, spin 1/2), 1.96 eV for interstitial Se (2−), 1.81 eV for Se on Sc (−), 2.88 eV for interstitial Se (−, spin 1/2), 9.80 eV for Sc on Se (3−), 9.34 eV for Sc on Se (2−, spin 1/2) and 8.77 eV for Sc on Se (−, spin 1). Where a defect costs more at a greater charge, by these energies it never takes that charge with the Fermi level in the gap. Around the Ag vacancy (−), its 6 nearest Se (at first 2.87 Å away) move by under 0.05 Å on average, and its 2 nearest Sc (at first 3.31 Å away) move by under 0.05 Å on average.", "Se on Sc (3+) and Se on Sc (2+) are left out, since each doesn't hold that charge here, and takes electrons from the valence band or from distant atoms. The Se vacancy (2−), the Se vacancy (−), Se on Sc (4−) and Ag on Se (−) are left out, since each doesn't hold that charge here, and gives electrons to the conduction band or to distant atoms. Whether a defect holds a charge was tested only in PBEsol or r²SCAN, so a state that is left out might be held with the Fermi level between r²SCAN's band edge and HSE06's. The p-type limit lies beyond r²SCAN's own band edge, so such a state could pin the Fermi level sooner. A hole or an electron in a wide orbital that is made of a band's own states is taken to move with that band's edge from r²SCAN to HSE06. The formation energies above include that change, which is 0.55 eV for Ag on Se (3+), 0.27 eV for Ag on Se (2+, spin 1/2), 0.27 eV for Se on Sc (2−, spin 1/2), 0.27 eV for Ag on Sc (−, spin 1/2), 0.79 eV for Sc on Se (−, spin 1), 1.59 eV for Sc on Se (3−) and 1.32 eV for Sc on Se (2−, spin 1/2)."]}, "run_times": {"this_property": ["Our DFT code, r²SCAN single point (4 atoms, 144 k-points): 5 s on 4 vCPUs (AMD EPYC).", "Our DFT code, HSE06 single point with band energies (4 atoms, 196 k-points, bands at 3 k-points): 34 s on 16 vCPUs (AMD EPYC).", "Our DFT code, r²SCAN single point with band energies (4 atoms, 243 k-points, bands at 4 k-points): 5 s on 4 vCPUs (AMD EPYC).", "Our DFT code, r²SCAN DFPT Γ-point phonons, permittivity and Born charges with their ground state (4 atoms, 196 k-points, 405-point k-mesh for the density and further k-points of its own for the field's response): 72 s on 4 vCPUs (AMD EPYC).", "pydefect, finite-size charge corrections, 98 runs: 2 to 4 s each on 4 vCPUs, summing to 4.2 min.", "Its runs, timed or not, include those on the perfect crystal, and any on an element, but not those behind its hull of competing phases."]}}